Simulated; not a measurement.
{"formula": "ScZrPdZn", "space_group": "P4mm", "property": "electric field gradients and quadrupole couplings", "method": {"name": "r²SCAN", "program": "our DFT code", "known_error": "In our tests on 74 crystals, 83 quadrupole couplings of various elements lay typically 10% from the measured ones, and within 25% four times in five, though small ones can be far off."}, "notes": ["The gradients are for atoms at rest. Vzz is the tensor's principal value of largest size. A coupling is the size of eQVzz/h, for the isotope's tabulated quadrupole moment Q (Stone, IAEA, INDC(NDS)-0833, 2021).", "The gradient at Pd is what is left of large parts that cancel. In our repeats of gradients over 0.3 × 10²¹ V/m² that passed our other checks, our DFT code's and VASP's sizes differed by over a quarter at 3 of 36 sites of Pd and 12 of 55 of Pt."], "caution": "Some of these results are doubtful; see the notes after them.", "structure": {"cell": {"a": 3.32, "c": 6.629}, "sites": [["Sc", "1a", 0, 0, 0], ["Zr", "1a", 0, 0, 0.4978], ["Pd", "1b", 0.5, 0.5, 0.2433], ["Zn", "1b", 0.5, 0.5, 0.7498]], "relaxed_in": "r²SCAN", "starting_structure": "a calculated one from the Alexandria database"}, "values": {"sites": {"Sc": {"Vzz_1e21_V_per_m2": -0.64, "asymmetry": 0.0, "Vzz_axis": "along c", "isotope": "45Sc", "quadrupole_coupling_size_MHz": 3.42, "highest_NQR_line_MHz": 0.734}, "Zr": {"Vzz_1e21_V_per_m2": 1.97, "asymmetry": 0.0, "isotope": "91Zr", "quadrupole_coupling_size_MHz": 8.38, "highest_NQR_line_MHz": 2.52}, "Pd": {"Vzz_1e21_V_per_m2": -3.66, "asymmetry": 0.0, "isotope": "105Pd", "quadrupole_coupling_size_MHz": 58.4, "highest_NQR_line_MHz": 17.5}, "Zn": {"Vzz_1e21_V_per_m2": 1.71, "asymmetry": 0.0, "isotope": "67Zn", "quadrupole_coupling_size_MHz": 5.05, "highest_NQR_line_MHz": 1.51}}}, "ground_state": {"method": "r²SCAN", "program": "our DFT code", "energy_above_hull_meV_per_atom": 60, "magnetic_order": "none"}, "notes_on_the_results": {"notes": ["At Zr, Pd and Zn, a coarser mesh of k-points may change the gradient by up to a quarter, or by 0.04 × 10²¹ V/m² where it is small."]}, "run_times": {"this_property": ["Our DFT code, r²SCAN single point with electric field gradients (4 atoms, 13,750 k-points): 28 s on 16 vCPUs (Intel Xeon).", "Our DFT code, r²SCAN single point with electric field gradients (4 atoms, 5,408 k-points): 70 s on 4 vCPUs (Intel Xeon).", "Together these used 12 vCPU-minutes."]}}